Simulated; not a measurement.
{"formula": "Ca3CoN3", "space_group": "P6_3/m", "property": "band gap", "method": {"name": "HSE06, without phonons or spin–orbit coupling", "program": "dft", "known_error": "In our tests on 44 magnetic insulators of 3d metals, HSE06 missed the measured gap, mostly an edge of absorption, by 0.7 eV on average, and was usually too wide."}, "notes": ["Whether the gap is direct is judged in the zone of the magnetic cell, which is twice as large as the crystal's primitive cell and folds its bands.", "HSE06 can open a false gap in a magnetic chalcogenide, pnictide or intermetallic compound of V, Cr, Fe, Co or Ni that is really a metal, or make a real gap far too wide: in one of our tests three times the measured one.", "The remaining notes are on the crystal's structure and ground state.", "r²SCAN can choose the wrong magnetic order, or give one to a crystal that really has none."], "caution": "The crystal's structure or ground state is in some doubt; see the notes after the results.", "structure": {"cell": {"a": 7.178, "c": 4.942}, "sites": [["Ca", "6h", 0.3609, 0.0762, 0.25], ["Co", "2c", "1/3", "2/3", 0.25], ["N", "6h", 0.097, 0.6971, 0.25]], "relaxed_in": "r²SCAN", "starting_structure": "a calculated one from the Materials Project"}, "values": {"band_gap_eV": 2.05, "gap_type": "indirect", "least_direct_gap_eV": 2.11}, "ground_state": {"method": "r²SCAN", "program": "dft", "energy_above_hull_meV_per_atom": 0, "band_gap_eV": 0.9, "magnetic_order": "antiferromagnetic", "kind_of_order_is_decided_in_this_method": false}, "notes_on_the_results": {"notes": ["The remaining notes are on the crystal's structure and ground state.", "Learned potentials relaxed some other structures of this formula and put them higher, and DFT didn't calculate them, so one may still be lower.", "The magnetic order is undecided, since the states that were compared may fill their orbitals differently."]}, "run_times": {"this_property": ["HSE06 single point with band energies (28 atoms, 3×3×3 k-mesh, bands at 11 k-points, spin-polarised): 1.8 min on 32 vCPUs (AMD EPYC)."]}}